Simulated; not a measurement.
{"formula": "Ni3GaSn5", "space_group": "C2/m", "property": "Mössbauer parameters", "of": {"nucleus": "119Sn"}, "method": {"name": "r²SCAN", "program": "dft", "known_error": "In our tests its isomer shifts missed 27 measured ones by 0.12 mm/s on average, and its splittings were typically a quarter off, and too large for tin(II)."}, "notes": ["The parameters are for atoms at rest. Velocities are for the γ ray of 23.87 keV. The splitting has the sign of eQVzz, for the excited level's tabulated quadrupole moment Q of −132 mb (Stone, IAEA, INDC(NDS)-0833, 2021). A site's number counts its element's sites in the structure's order.", "The isomer shift is against CaSnO₃ or SnO₂, from the density at the nucleus by a straight line that is fitted to the measured shifts of 27 sites. How well it ranks similar crystals hasn't been tested.", "Spin–orbit coupling is left out, which can move the gradients at and beside Sn. In our tests it moved some heavy elements' by next to nothing, and Bi's in Bi₂Se₃ by over half.", "Where the asymmetry is near 1, the signs and Vzz's axis say little.", "The remaining notes are on the crystal's structure and ground state.", "r²SCAN puts grey tin, the reference for Sn, about 0.1 eV per atom too far below white tin, the metal (against the real difference in Mehl et al., arXiv:2010.07168). So a metal's formation energy can be about 0.1 eV too high for each Sn atom, as our fit to measured intermetallics also finds, with a wide scatter. That changes its energy above the hull only where elemental Sn is a competing phase."], "structure": {"cell": {"a": 10.962, "b": 8.559, "c": 9.129, "beta": 118.07}, "sites": [["Ni", "2a", 0, 0, 0], ["Ni", "2c", 0, 0, 0.5], ["Ni", "4i", 0.3163, 0, 0.3232], ["Ni", "4i", 0.3326, 0, 0.8268], ["Ga", "4i", 0.0882, 0, 0.3035], ["Sn", "4g", 0, 0.2892, 0], ["Sn", "4i", 0.2318, 0, 0.0167], ["Sn", "4i", 0.4359, 0, 0.6374], ["Sn", "8j", 0.1671, 0.2126, 0.6566]], "relaxed_in": "r²SCAN", "starting_structure": "a calculated one from the Alexandria database"}, "values": {"sites": {"Sn1": {"isomer_shift_mm_per_s": 2.32, "quadrupole_splitting_mm_per_s": 2.58, "Vzz_1e21_V_per_m2": -27.5, "asymmetry": 0.92, "Vzz_axis": "along b (towards a neighbouring Ni)"}, "Sn2": {"isomer_shift_mm_per_s": 2.27, "quadrupole_splitting_mm_per_s": 2.81, "Vzz_1e21_V_per_m2": -29.6, "asymmetry": 0.96, "Vzz_axis": "towards a neighbouring Ni"}, "Sn3": {"isomer_shift_mm_per_s": 2.24, "quadrupole_splitting_mm_per_s": -2.4, "Vzz_1e21_V_per_m2": 26.8, "asymmetry": 0.72, "Vzz_axis": "along b"}, "Sn4": {"isomer_shift_mm_per_s": 2.26, "quadrupole_splitting_mm_per_s": 2.65, "Vzz_1e21_V_per_m2": 27.7, "asymmetry": 0.99}}, "mean_isomer_shift_mm_per_s": 2.27}, "ground_state": {"method": "r²SCAN", "program": "dft", "energy_above_hull_meV_per_atom": 116, "magnetic_order": "none"}, "notes_on_the_results": {"notes": ["At Sn4 the asymmetry is so near 1 that the quadrupole splitting and Vzz have no sign.", "By Löwdin's projections, Sn1's valence shell holds 1.59 s and 2.50 p electrons, of which the p orbital along the axis of Vzz holds 1.00 electrons, and the two across it 0.75 each on average; Sn2's valence shell holds 1.58 s and 2.55 p electrons, of which the p orbital along the axis of Vzz holds 1.03 electrons, and the two across it 0.76 each on average; Sn4's valence shell holds 1.57 s and 2.53 p electrons, of which the p orbital along the axis of Vzz holds 0.69 electrons, and the two across it 0.92 each on average. These counts move charge from anions to cations, so they compare only between sites with like neighbours, and to about 0.03 electron. In our tests such counts followed large changes of a gradient, but not always those of about 10%. In a few test crystals an s electron was worth about +3.6 mm/s of shift, and a p electron −0.4."]}, "run_times": {"this_property": ["r²SCAN single point with electric field gradients, 2 runs (18 atoms): 61 s (245 k-points) and 88 s (486 k-points) on 16 vCPUs (Intel Xeon).", "r²SCAN single point (18 atoms, 245 k-points): 57 s on 16 vCPUs (Intel Xeon).", "Together these used 55 vCPU-minutes."]}}